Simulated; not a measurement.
{"formula": "CeCuOS", "space_group": "P4/nmm", "property": "lattice thermal conductivity", "of": {"temperature_K": 300}, "method": {"name": "the phonons' Boltzmann equation with three-phonon, four-phonon and isotope scattering but none by spins, and wave-like tunnelling between branches, on forces from r²SCAN", "program": "The DFT code, phono3py 4.13 and FourPhonon 1.3, with our own scripts for the force constants", "known_error": "In our tests near 300 K, some in PBEsol, crystals that were too anharmonic for this method or had imaginary modes came out at 0.3 to 4 times the measured value."}, "notes": ["The crystal is taken as perfectly ordered, and any mixing of its elements on one kind of site, as in a solid solution, would usually lower the conductivity, and greatly if their masses differ widely.", "Wavevectors q are in the reciprocal axes of the conventional cell.", "The remaining notes are on the crystal's structure and ground state.", "r²SCAN leaves the 4f electron of trivalent Ce at the Fermi level, which can make an insulator a metal. A partly filled 4f shell has several states in r²SCAN, and a calculation can end in one that is up to 0.1 eV per atom above the lowest. r²SCAN binds monovalent Cu in oxides too weakly against divalent Cu and the metal, by about 0.1 eV for each Cu atom in our test against measurement. So it makes Cu₂O unstable against CuO and Cu, though the real one is stable.", "Beside the open 4f shell of trivalent Ce, Eu or Yb, the gap in r²SCAN usually opens at the 4f levels, and was 4 to 8 times too narrow in our tests on five oxides.", "r²SCAN can choose the wrong magnetic order, or give one to a crystal that really has none."], "caution": "Some of these results are doubtful; see the notes after them.", "values": {"conductivity_W_per_m_K": null}, "structure": {"origin_choice": 2, "cell": {"a": 3.939, "c": 8.476}, "sites": [["Ce", "2c", 0.25, 0.25, 0.3522], ["Cu", "2a", 0.75, 0.25, 0], ["O", "2b", 0.75, 0.25, 0.5], ["S", "2c", 0.25, 0.25, 0.8381]], "relaxed_in": "r²SCAN", "starting_structure": "a calculated one from the Materials Project"}, "ground_state": {"method": "r²SCAN", "program": "dft", "energy_above_hull_meV_per_atom": 47, "magnetic_order": "ferromagnetic", "kind_of_order_is_decided_in_this_method": false}, "notes_on_the_results": {"notes": ["The conductivity isn't settled, since at 300 K the calculated widths of its phonons are on average 10.4% of their frequencies, and we trust this perturbation theory only up to 8%. Without four-phonon scattering, whose calculated rates are unsure once they are so high, the mean width would be 6.5%. The fitted force constants give no imaginary phonon.", "The solution itself came to 2.77 W/(m K), as a mean over directions. That and the figures below may be far off, and count as no values. In our tests, crystals that were too anharmonic mostly came out at 0.4 to 0.9 times their measured conductivities, but CuI at 4 times. The force constants were fitted to the forces in 48 randomly displaced supercells, without the long-range forces of Born charges, for which the crystal's gap in r²SCAN is too narrow.", "By direction, the solution came to 3.54 W/(m K) in the plane of a and b, and 1.23 along c.", "The forces are those of the ferromagnetic state that was calculated, at 0 K. Its spins then have less symmetry than the crystal, so the fit averages the force constants over their domains, and misses the harmonic forces by 3.9%. Heat that the spins carry is left out, and so is their scattering of phonons. That scattering would lower the lattice's part, above all where the spins are disordered. In our test at 300 K, MnF₂, MnO and MnTe, and NiO and Fe₂O₃ with a U, came out at 0.7 to 1.4 times their measured conductivities, but Cr₂O₃ at 3.4 times.", "The heat capacity is 2.28 MJ/(m³ K). In displacements as large as classical thermal motion's, the cubic forces are 18% of the harmonic ones. The strongest bonds set that figure, which says little of a loosely held atom. Over all the modes, most of which carry little heat, the phonons' widths are on average 10.4% of their frequencies, and would be 6.5% without four-phonon scattering. Four-phonon collisions make 17% of the scattering of those that carry the heat.", "Half of the heat is carried by phonons below 90 cm⁻¹, and nine tenths below 393, in a spectrum that reaches 531. Half is carried by free paths of over 4.7 nm, in modes that hold 3.2% of the heat capacity. Half is carried by phonons that are faster than 2.7 km/s, and half by those that live longer than 2.4 ps. These medians follow whichever modes still carry the heat, so more scattering can raise them. Those figures are of the mean over directions. In the worst one, half of the heat is carried by modes that hold 0.05% of the heat capacity, and the carriers' velocities have a median component that way of 2.0 km/s, and their lifetimes a median of 19 ps. In the best, those are 3.1%, 2.4 km/s and 1.5 ps.", "By frequency, in steps of 50 cm⁻¹ from zero, the shares of the heat are 40, 12, 9, 3, 2, 3, 10, 12 and 5%, with 4% above 450. By branch, counted from the lowest at each wavevector, the first 6 carry 13, 14, 20, 1, 1 and 0%, and the other 18 together 51%.", "These are the 8 modes with the largest shares of the heat on this mesh of 1,183 wavevectors, each with its number of equivalent wavevectors, its frequency, speed and lifetime, and their joint share: branch 3 at q = (1/13, 0, 0), ×4, 33 cm⁻¹, 4.9 km/s, 31 ps, 5.9%; branch 3 at q = (0, 0, 1/7), ×2, 24 cm⁻¹, 4.1 km/s, 86 ps, 4.8%; branch 3 at q = (1/13, 0, 1/7), ×8, 39 cm⁻¹, 4.3 km/s, 16 ps, 3.9%; branch 1 at q = (1/13, 0, 1/7), ×8, 21 cm⁻¹, 2.3 km/s, 38 ps, 2.7%; branch 3 at q = (1/13, 1/13, 1/7), ×8, 47 cm⁻¹, 3.8 km/s, 7.8 ps, 1.3%; branch 3 at q = (1/13, 1/13, 0), ×4, 42 cm⁻¹, 3.9 km/s, 12 ps, 1.2%; branch 2 at q = (1/13, 1/13, 1/7), ×8, 30 cm⁻¹, 2.6 km/s, 15 ps, 1.2%; branch 2 at q = (1/13, 0, 2/7), ×8, 31 cm⁻¹, 2.2 km/s, 21 ps, 1.1%. The modes nearest Γ also stand for the longer waves that the mesh misses, so their shares, and those of the lowest frequencies, depend on the mesh. The four-phonon rates are sampled at random, so the lifetime and share of a mode that is scattered mostly that way can be far off.", "It would be 31% higher without four-phonon scattering, the same with one isotope of each element, and 2% lower by relaxation times, which treat every collision as resisting the flow. Tunnelling between modes gives 8% of it, or 0.22 W/(m K), which is left out of the shares of the heat above. Our own correction for the longest sound waves, which phono3py's mesh samples poorly, gives 9% of the conductivity. In grains of 100 nm, whose walls scatter every phonon, it is 2.29 W/(m K), or 83% as much. That includes 0.22 W/(m K) of tunnelling, which was calculated again with the walls' scattering added to the modes' widths. Of the heat in those grains, tunnelling aside, half is carried below 122 cm⁻¹ and nine tenths below 402, and the lowest three branches carry 36%. With tunnelling, the conductivity within such a grain is 3.07 W/(m K) along a, 3.07 along b and 0.72 along c. Tunnelling isn't calculated again for the mean values without four-phonon scattering and with one isotope of each element, but is held at 0.22 W/(m K).", "By the fitted force constants, the lowest optical mode at Γ is 61 cm⁻¹, moving the atoms mostly perpendicular to c, with 58% of its kinetic energy on Cu and 35% on Ce; and the lowest mode of the waves that double the cell, at Z, is 33 cm⁻¹, moving the atoms mostly perpendicular to c, with 91% of its kinetic energy on Ce. Under 40 cm⁻¹ the fit can be off by tens of cm⁻¹, and can hide a weak instability. A mode can be low because its atoms are heavy, so these shares needn't show which atom is held most loosely.", "At 300 K its phonons are strongly damped. Heat then also shifts their frequencies, which is left out, and can change the value by a third or more.", "Its stability wasn't tested further by a spectrum from frozen waves.", "The remaining notes are on the crystal's structure and ground state.", "The magnetic order is undecided, since an order that lay near or below parallel spins in rougher runs has no final run on this structure.", "A distortion to a lower symmetry shifts atoms by up to 0.02 Å, which is averaged out in the structure that is given."]}, "run_times": {"this_property": ["Drawing of randomly displaced supercells: 1 s on 4 vCPUs (AMD EPYC).", "r²SCAN single point, 51 runs (spin-polarised): from 3.6 min (48 atoms, 3×3×3 k-mesh) to 22 min (80 atoms, 40 k-points) on 16 vCPUs (AMD EPYC), summing to 9.3 h.", "r²SCAN single point, with its SCF unconverged, 2 runs (80 atoms, 40 k-points, spin-polarised): 4.8 to 5.3 h each on 16 vCPUs (AMD EPYC).", "r²SCAN single point, out of memory (80 atoms, 40 k-points, spin-polarised): 1 s on 32 vCPUs (Intel Xeon).", "phono3py and FourPhonon, phonon Boltzmann transport with three-phonon scattering and randomly sampled four-phonon processes, after a fit of force constants to given forces (8 atoms, 1,183 three-phonon q-points): 2.4 min on 16 vCPUs (AMD EPYC).", "Together these used 311 vCPU-hours."]}}